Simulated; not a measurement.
{"formula": "SrBi2SnS6", "space_group": "R3", "property": "effective masses", "method": {"name": "r²SCAN+rVV10 without spin–orbit coupling or phonons, as the bare bands' conductivity masses, averaged over each edge's carriers at 300 K", "program": "The DFT code and BoltzTraP2 26.3.1", "known_error": "Without spin–orbit coupling, masses in compounds of Tl, Pb, Bi, Po or At can be far off, and in our tests on two lead chalcogenides were about four times the measured ones or more."}, "notes": ["A carrier's mass is the harmonic mean over directions.", "The distance to the next band is the least at one k-point, among the states within 0.1 eV of the edge.", "Spin–orbit coupling on its heavy atoms can change the masses markedly.", "Coordinates of k are in the reciprocal axes of the conventional cell.", "The remaining notes are on the crystal's structure and ground state.", "Without spin–orbit coupling, the gap in r²SCAN+rVV10 of a compound of Pb, Bi or Po can be far wider than the real one, as it is in PbTe and Bi₂Te₃.", "With spin–orbit coupling a gap in r²SCAN+rVV10 is usually too narrow, so it needn't be nearer the real one than the gap without."], "structure": {"cell": {"a": 7.027, "c": 18.532}, "sites": [["Sr", "3a", 0, 0, 0], ["Bi", "3a", 0, 0, 0.2047], ["Bi", "3a", 0, 0, 0.7132], ["Sn", "3a", 0, 0, 0.5136], ["S", "9b", 0.0382, 0.3371, 0.1102], ["S", "9b", 0.0629, 0.6836, 0.272]], "relaxed_in": "r²SCAN+rVV10", "starting_structure": "a calculated one from the Alexandria database"}, "values": {"electron_mass_mₑ": 1.5, "electron_masses_by_direction_mₑ": {"in the ab plane": 1.4, "along c": 1.6}, "electron_density_of_states_mass_mₑ": 4.2, "effective_density_of_conduction_states_at_300_K_per_cm3": 2.1e+20, "conduction_bottom_at": "near k = (0.57, −0.39, 1.02)", "distance_to_the_next_conduction_band_eV": 0.8, "hole_mass_mₑ": 0.74, "hole_masses_by_direction_mₑ": {"in the ab plane": 0.8, "along c": 0.64}, "hole_density_of_states_mass_mₑ": 0.73, "effective_density_of_valence_states_at_300_K_per_cm3": 1.6e+19, "valence_top_at": "Γ", "distance_to_the_next_valence_band_eV": 0.53}, "ground_state": {"method": "r²SCAN+rVV10", "program": "dft", "energy_above_hull_meV_per_atom": 90, "magnetic_order": "none"}, "run_times": {"this_property": ["r²SCAN+rVV10 single point with band energies, 2 runs (10 atoms, 50 k-points): 10 s (bands at 1 k-point) and 17 s (bands at 40 k-points) on 4 vCPUs (AMD EPYC).", "r²SCAN+rVV10 single point with band energies, 4 runs (10 atoms, 50 k-points): from 20 s (bands at 320 k-points) to 30 s (bands at 276 k-points) on 16 vCPUs (AMD EPYC), summing to 98 s.", "BoltzTraP2, band interpolation and Boltzmann transport (10 atoms, 3 bands, 538 irreducible k-points): 5 s on 4 vCPUs (AMD EPYC).", "Together these used 28 vCPU-minutes."]}}